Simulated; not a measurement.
{"formula": "KPt2Se3", "space_group": "R-3m", "property": "dielectric response", "method": {"name": "r²SCAN perturbation theory for the field, and r²SCAN+rVV10 finite displacements for the vibrations, at 0 K", "program": "dft", "known_error": "In our tests against measurements, in r²SCAN, electronic permittivities over 5, in transition metals' compounds, were typically 16% too high (12 crystals), and static ones under 20 in those compounds were 13% off (10, mostly measured at room temperature)."}, "notes": ["In our tests on crystals that have gaps under 1.5 eV and no Pb or Bi, the electronic permittivity was up to 40% off.", "The indices and the reflectance, at normal incidence, hold well below the gap and above the vibrations, and the polarisability is by Clausius and Mossotti's relation. A single permittivity is a mean over directions, and the single index and the reflectance follow from the mean electronic permittivity. The principal indices are listed lowest first, and the birefringence is their spread.", "Tensors have x along a and y in the plane of a and b, and a Born tensor is that of the atom at its site's listed position, with a row for each direction of the field. An element's sites are numbered in the structure's order.", "The listed frequencies are harmonic, at Γ and transverse, with each degenerate set given once. Stability away from Γ wasn't calculated.", "The values leave out spin–orbit coupling.", "The remaining notes are on the crystal's structure and ground state.", "With spin–orbit coupling a gap in r²SCAN+rVV10 is usually too narrow, so it needn't be nearer the real one than the gap without."], "caution": "Some of these results are doubtful; see the notes after them.", "structure": {"cell": {"a": 7.38, "c": 18.988}, "sites": [["K", "6c", 0, 0, 0.2008], ["Pt", "3a", 0, 0, 0], ["Pt", "9e", 0.5, 0, 0], ["Se", "18h", 0.1626, 0.8374, 0.6003]], "relaxed_in": "r²SCAN+rVV10", "starting_structure": "a calculated one from the Materials Project"}, "values": {"static_permittivity": 11.1, "electronic_permittivity": 9.1, "ionic_permittivity": 2.03, "refractive_index": 3.02, "principal_refractive_indices": [2.176, 3.359, 3.359], "birefringence": 1.183, "reflectance_below_the_gap": 0.252, "electronic_polarisability_Å3_per_formula_unit": 26.0, "static_permittivity_tensor": [[13.6, 0, 0], [0, 13.6, 0], [0, 0, 6.14]], "electronic_permittivity_tensor": [[11.3, 0, 0], [0, 11.3, 0], [0, 0, 4.74]], "born_charges_e": [{"site": "K", "mean": 1.32, "tensor": [[1.14, 0, 0], [0, 1.14, 0], [0, 0, 1.66]]}, {"site": "Pt1", "mean": 1.67, "tensor": [[2.69, 0, 0], [0, 2.69, 0], [0, 0, -0.36]]}, {"site": "Pt2", "mean": 0.27, "tensor": [[1.36, 0, 0], [0, -0.33, -0.92], [0, -0.73, -0.22]]}, {"site": "Se", "mean": -0.85, "tensor": [[-1.2, 0.2, -0.03], [0.2, -0.97, 0.02], [0.09, -0.05, -0.38]]}], "infrared_active_frequencies_cm-1": [53, 81, 88, 99, 121, 142, 157, 204, 218, 224, 226, 228], "permittivity_that_each_adds": [0.59, 0.07, 0.11, 0.54, 0.01, 0.37, 0.0, 0.01, 0.01, 0.01, 0.06, 0.25], "other_optical_frequencies_cm-1": [92, 97, 130, 167, 181, 183, 202, 212, 213, 221], "highest_polar_longitudinal_frequency_cm-1": 232}, "ground_state": {"method": "r²SCAN+rVV10", "program": "dft", "energy_above_hull_meV_per_atom": 0, "magnetic_order": "none"}, "notes_on_the_results": {"notes": ["The least direct gap is only 1.02 eV in r²SCAN+rVV10, whose gaps are usually too narrow, so the electronic permittivity and the figures that grow with it may be too large. In our tests r²SCAN's ε∞ was 7% above measurement in GaAs, but 29% in Cu₂O, whose band edge has d states.", "Of the 2.03 that the ions add to the mean permittivity, 0.59 comes from the vibration at 53 cm⁻¹ (kinetic energy 45% Pt, 38% K and 18% Se), 0.54 from that at 99 cm⁻¹ (63% Pt and 36% K) and 0.37 from that at 142 cm⁻¹ (77% K and 23% Pt). The polar vibrations' mean frequency, weighted by what each adds and taken over inverse squares, is 80 cm⁻¹.", "The lowest optical vibration's kinetic energy is 45% Pt, 38% K and 18% Se, and the highest one's 60% Se and 40% Pt.", "The structure's symmetry forbids piezoelectricity.", "The remaining notes are on the crystal's structure and ground state.", "At its size, the gap in r²SCAN+rVV10 is typically 20 to 40% too narrow, by our tests, and can be under half the real one."]}, "run_times": {"this_property": ["r²SCAN+rVV10 finite-difference Γ-point phonons with their ground state (12 atoms, 108 k-points): 1.7 min on 16 vCPUs (Intel Xeon).", "r²SCAN DFPT permittivity and Born charges with their ground state (12 atoms, 108 k-points, further k-points of its own for the field's response): 56 s on 16 vCPUs (AMD EPYC).", "Together these used 43 vCPU-minutes."]}}